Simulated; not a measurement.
{"formula": "NaAuS4O14", "space_group": "P2_1/c", "property": "refractive index and optical absorption", "method": {"name": "r²SCAN by independent particles, moved to HSE06's gap, without excitons, local fields, phonons or spin–orbit coupling", "program": "dft", "known_error": "In our tests on 54 crystals with direct gaps over 1.2 eV, it missed the refractive index measured below the gap by 3% on average, while Abbe numbers were about a quarter too high, and absorption near the edge was often only half the measured."}, "notes": ["Local fields, which are strong in a molecule or a molecular ion, would lower the index most along its bonds, and can halve the birefringence. If p, d or f levels of Au form a band edge, spin–orbit coupling mixes them, which can brighten a weak or forbidden transition, though not one that parity forbids, and can shrink the spread between polarisations.", "If this gap lies between the filled and the empty d levels of Au, excitations within that shell can absorb light far below it.", "The onsets share the error of HSE06's gap. In our one test on a compound with trivalent Cu, Ag or Au, the mixed-valent AgO, HSE06's gap was a few tenths of an eV narrower than the measured one, though it often overstates other metals' gaps between d levels.", "Coordinates of k are in the reciprocal axes of the conventional cell.", "The remaining notes are on the crystal's structure and ground state.", "In our tests on compounds of Rh, Ir, Pd, Pt or Au with oxygen or a halogen, the gap in r²SCAN was typically 30 to 50% narrower than HSE06's, which may itself be too wide."], "caution": "Some of these results are doubtful; see the notes after them.", "structure": {"cell": {"a": 5.423, "b": 12.017, "c": 9.883, "beta": 113.67}, "sites": [["Na", "2a", 0, 0, 0], ["Au", "2d", 0.5, 0, 0.5], ["S", "4e", 0.2857, 0.0357, 0.7403], ["S", "4e", 0.351, 0.2259, 0.5821], ["O", "4e", 0.0714, 0.0015, 0.7795], ["O", "4e", 0.1853, 0.1559, 0.6635], ["O", "4e", 0.1813, 0.1805, 0.0233], ["O", "4e", 0.2765, 0.538, 0.1128], ["O", "4e", 0.3229, 0.1497, 0.4529], ["O", "4e", 0.3784, 0.7387, 0.8148], ["O", "4e", 0.4493, 0.5481, 0.6482]], "relaxed_in": "r²SCAN", "starting_structure": "a measured one from the Crystallography Open Database"}, "values": {"refractive_index_at_long_wavelengths": 1.69, "electronic_permittivity": 2.85, "refractive_index_at_589_nm": 1.73, "refractive_index_at_589_nm_by_polarisation": {"at 53° from c": 1.6, "along b": 1.78, "at 29° from a": 1.81}, "birefringence_at_long_wavelengths": 0.172, "birefringence_at_589_nm": 0.216, "abbe_number": 19, "onset_of_direct_absorption_at_1_per_μm_eV": 3.73, "onset_above_band_gap_eV": 0.05, "onset_of_direct_absorption_at_10_per_μm_eV": 3.97, "direct_absorption_at_589_nm_per_μm": 0, "efficiency_of_an_ideal_solar_cell_0.5_μm_thick_by_direct_absorption_percent": 0.4}, "ground_state": {"method": "r²SCAN", "program": "dft", "energy_above_hull_meV_per_atom": 0, "magnetic_order": "none"}, "notes_on_the_results": {"notes": ["Every transition is moved up by 1.28 eV, which makes the least direct gap 3.67 eV, as in HSE06. That is also its band gap.", "The transition across r²SCAN's least direct gap, at the zone-boundary point k = (0.5, 0, 0), is forbidden or nearly so: its Kane energy 2|p|²/m is under 0.01 eV. No transition at that point up to 3.0 eV higher has a mean Kane energy of 1 eV.", "Some polarisation reaches 1 per μm at 3.71 eV, and at 3.99 eV all of them do, a spread of 0.28 eV. The first polarisation lies along b and the last at 44° from c, 90° apart. In between, the strongest absorption falls back to 0.35 per μm, at 3.91 eV.", "Up to 11 eV, the mean ε₂, smoothed by 0.1 eV, has 6 peaks, of which the lowest in energy and the most prominent are 3.1 at 4.0 eV, 2.4 at 5.0 eV, 0.94 at 6.6 eV and 4.3 at 10.2 eV.", "Spin–orbit coupling, which is left out, widens the least direct gap by 0.05 eV, and may move the onsets by as much.", "In hindsight, the test on AgO probably shows no error of HSE06's."]}, "run_times": {"this_property": ["HSE06 single point with band energies (40 atoms, 20 k-points, bands at 6 k-points): 41 s on 32 vCPUs (AMD EPYC).", "r²SCAN single point with independent-particle optics (40 atoms, 36 k-points, 18-point k-mesh for the optics, 260 bands, k·p interpolation between the k-points): 43 s on 16 vCPUs (AMD EPYC).", "r²SCAN single point with independent-particle optics (40 atoms, 36 k-points, 1 k-point for the optics, 58 empty bands): 22 s on 16 vCPUs (AMD EPYC).", "Together these used 39 vCPU-minutes."]}}